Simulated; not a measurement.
{"formula": "Ti2Ni4GaAl", "space_group": "P4/mmm", "property": "Bader charges", "method": {"name": "r²SCAN, with Bader's analysis of the density", "program": "our DFT code", "known_error": "In our tests on over 100 crystals, our DFT code's and VASP's mean charges of an element differed by 0.01 e in the median, and by about 0.3 e at most, in perchlorates, where our DFT code's match a calculation with all the electrons."}, "notes": ["A Bader charge is not an oxidation state: in a salt it's usually smaller, and in an alloy it also counts how the atoms share the space.", "Our own script averages the atoms' charges, and gives any maximum of the density on a bond between two like atoms of a non-metal or metalloid to those atoms.", "Electrons between the atoms, as in an electride, count as an atom's unless the density has a maximum there."], "values": {"mean_charges_e": {"Ti": 1.41, "Ni": -1.11, "Ga": -0.02, "Al": 1.62}, "mean_basin_volumes_Å3": {"Ti": 9.4, "Ni": 15.1, "Ga": 13.4, "Al": 6.9}}, "structure": {"cell": {"a": 4.129, "c": 5.843}, "sites": [["Ti", "1a", 0, 0, 0], ["Ti", "1d", 0.5, 0.5, 0.5], ["Ni", "4i", 0, 0.5, 0.2474], ["Ga", "1b", 0, 0, 0.5], ["Al", "1c", 0.5, 0.5, 0]], "relaxed_in": "r²SCAN", "starting_structure": "a calculated one from the Open Quantum Materials Database"}, "ground_state": {"method": "r²SCAN", "program": "our DFT code", "energy_above_hull_meV_per_atom": 0, "magnetic_order": "none"}, "run_times": {"this_property": ["Our DFT code, r²SCAN single point with Bader charges (8 atoms, 864 k-points): 35 s on 4 vCPUs (AMD EPYC)."]}}